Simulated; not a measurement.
{"material": "amorphous SiO₂/largely crystalline HfO₂ with an oxide layer of 50% Lu and 50% Yb", "family": "dipole layers between amorphous silica and largely crystalline hafnia", "design": {"dopant": "Lu", "codopant": "Yb", "share": 50}, "added_cations_1e14_per_cm2": {"Lu": 3.63, "Yb": 3.63}, "method": "Learned potentials made this structure. NEP89 quenched the two films, and PET-MAD relaxed them, and then, with every mass set to 25 u, melted the middle of the stack at 5000 K, held it at 3200 K for 4.5 ps, cooled it to 1400 K in 9 ps and then to 100 K, and relaxed it. r²SCAN in VASP at 420 eV (PAW, Γ point, dipole correction) then relaxed it for up to 12 steps, towards 0.12 eV/Å. Atoms tagged 0 stayed where the potentials put them, and those tagged 2 moved as one body. A threshold shift is the vacuum step of a blank, which is the same stack with a layer of HfO₂, less this stack's. The learned potential is poor for open 4f shells, so it melted Lu in place of Yb, and only the DFT relaxation tells the two apart. There Yb is trivalent, with its 4f electrons held in the core, so their levels are left out of the gap. Our DFT code has no PAW file of Eu, Gd or Yb with 4f in the core, so VASP calculated these cells. The undoped ones are our DFT code's.", "check_against_measurements": "This method missed its check: for six elements, differences between mean shifts were 0.32 V off, where 0.25 was allowed and predicting no change gives 0.44. That supports a large change's direction, and not its size. The other quantities are unchecked. No measured shift was compared for Lu. No measured shift was compared for Yb.", "limits": "There is no silicon channel, gate metal or fixed charge, and the layer was put at the interface by hand. The potentials have no explicit long-range electrostatics. PET-MAD's energies favour large dipoles more than r²SCAN's do, so it probably exaggerates differences between layers. The slab's free faces can set its gap. The melt's height is fixed by an assumed volume for each oxide, which the added thickness mostly repeats.", "note": "This is one small glass. Its step scatters from glass to glass by 0.6 to 1.2 V, depending on the layer, so only the mean of many is a prediction. A state's shares are of its weight inside VASP's PAW spheres, and another division would give other shares.", "zero_of_the_shifts": "The blank only adds HfO₂ to HfO₂, which should shift nothing, yet its vacuum step lies 0.26 ± 0.05 V from that of the stack with no layer, for an unknown cause. So the zero of these shifts is unsure by about that much, and those from the blank were mostly more negative than the measured ones.", "threshold_shift_of_all_cells_V": {"mean": -0.288, "standard_error": 0.083, "cells": 128, "mean_from_the_stack_with_no_layer": -0.023}, "r2SCAN": {"vacuum_step_hafnia_less_silica_eV": -2.867, "slab_gap_eV": 1.907, "highest_filled_state_shares": {"Si": 0.02, "O": 0.97, "Hf": 0.0, "Lu": 0.0, "Yb": 0.01}, "lowest_empty_state_shares": {"Si": 0.0, "O": 0.21, "Hf": 0.78, "Lu": 0.01, "Yb": 0.0}, "threshold_shift_V": 0.785, "largest_force_left_eV_per_angstrom": 0.36, "dopants": {"Lu": {"effective_coordination_number": 5.51, "oxygen_bond_angstrom": 2.197, "share_of_its_oxygens_on_Si": 0.41, "share_of_its_oxygens_on_Hf": 0.77}, "Yb": {"effective_coordination_number": 5.42, "oxygen_bond_angstrom": 2.25, "share_of_its_oxygens_on_Si": 0.82, "share_of_its_oxygens_on_Hf": 0.55}}, "Si_O_Si_bridges": 36, "oxygens_on_one_Si": 24, "O_O_bonds": 0}, "structure_from_the_learned_potentials": {"cell_angstrom": [10.5, 10.5, 29.0], "elements": "Si Si Si O O Si O Si O O O O O Si O Si O Si O O O Si O O Si O O O O O Si Si Si O Si Si O Si O O O O Si O Si O O O O O Si Si O O O Si Si O O O Si O O Si O O O O O O O O Hf O O O Hf O O O O O O O O O O O Hf Hf O O O O Hf O Hf Hf Hf Hf Hf O O O O Hf O Hf O Hf Hf O O O O Hf O O Hf O Hf Hf Hf O O Hf Hf O Hf Hf O O O O Hf O O O O O O O O O O O O Lu Lu Lu O O O Yb O O O O Yb Lu O Yb O Yb", "tags": "10000010011110101010001000001111110011000001101000111111111011110110100012221221221222211111122111212121121212221121112221122111221221211122122111111111111111111111", "positions_angstrom": [[6.076, 3.961, 12.021], [4.351, 6.326, 8.83], [2.448, 8.462, 7.981], [2.838, 4.144, 6.141], [7.627, 9.33, 5.283], [5.653, 1.527, 7.73], [5.228, 0.612, 9.013], [7.677, 0.293, 5.977], [6.146, 0.677, 6.411], [4.368, 2.628, 14.668], [2.246, 9.938, 15.247], [3.881, 6.451, 10.386], [7.136, 0.4, 16.569], [7.079, 5.138, 6.083], [8.982, 9.141, 15.626], [1.261, 4.443, 6.39], [2.428, 4.111, 10.478], [0.442, 7.311, 6.331], [3.282, 10.009, 10.887], [1.574, 8.473, 6.597], [0.241, 3.421, 5.589], [9.214, 2.897, 5.906], [9.249, 7.492, 13.47], [8.537, 1.519, 5.247], [8.112, 7.9, 5.913], [5.745, 7.101, 8.671], [7.882, 7.853, 7.534], [10.353, 6.924, 7.782], [1.378, 6.44, 14.145], [0.768, 0.318, 10.599], [0.144, 7.28, 9.379], [1.758, 9.874, 11.493], [8.7, 10.437, 16.572], [0.4, 5.715, 10.15], [7.291, 6.694, 8.523], [4.309, 4.074, 6.819], [9.84, 1.074, 16.393], [8.515, 2.56, 13.044], [3.362, 9.729, 8.329], [4.557, 2.524, 7.131], [8.149, 4.062, 5.522], [8.451, 0.153, 7.395], [8.473, 1.536, 8.264], [1.465, 8.255, 9.261], [3.729, 0.272, 9.507], [7.405, 5.312, 7.675], [9.816, 7.939, 10.546], [3.285, 7.091, 7.895], [7.002, 2.208, 8.333], [9.685, 7.836, 5.479], [4.97, 8.709, 14.534], [0.602, 6.126, 15.55], [7.985, 6.479, 9.889], [8.398, 1.753, 14.466], [3.039, 2.179, 12.331], [10.169, 1.511, 10.664], [3.405, 2.854, 10.908], [8.987, 1.096, 9.686], [9.696, 3.215, 17.914], [4.376, 4.826, 8.254], [5.062, 4.135, 14.691], [4.544, 8.425, 16.142], [4.964, 3.388, 10.972], [1.022, 4.264, 9.63], [0.984, 4.418, 8.01], [3.132, 1.78, 9.701], [1.579, 8.322, 12.012], [9.368, 2.627, 7.504], [9.407, 1.618, 12.08], [7.318, 6.586, 5.348], [1.026, 5.926, 5.753], [5.529, 4.662, 5.894], [3.243, 9.855, 16.952], [3.924, 6.478, 21.931], [6.411, 1.232, 23.69], [3.924, 9.978, 21.933], [8.509, 6.481, 19.811], [6.453, 6.478, 21.733], [1.206, 6.474, 21.754], [7.269, 5.136, 19.081], [6.41, 4.729, 23.688], [3.612, 1.224, 23.751], [4.489, 1.522, 19.986], [8.851, 8.226, 23.753], [1.166, 4.725, 23.71], [6.411, 8.234, 23.683], [9.18, 2.971, 21.939], [6.814, 2.921, 17.893], [5.715, 7.956, 18.08], [5.507, 1.365, 18.27], [4.817, 7.964, 20.04], [4.66, 6.241, 18.135], [1.805, 2.765, 18.369], [6.453, 9.985, 21.729], [2.463, 6.475, 23.334], [9.686, 1.14, 20.097], [6.018, 4.769, 17.398], [3.503, 6.471, 19.781], [10.298, 1.223, 22.234], [0.457, 4.658, 18.516], [7.704, 9.976, 23.318], [9.863, 8.302, 20.108], [1.208, 9.976, 21.753], [6.892, 6.671, 16.785], [4.403, 3.381, 18.069], [2.462, 2.974, 23.333], [6.514, 8.218, 14.405], [10.295, 4.723, 22.236], [1.511, 0.037, 12.977], [7.704, 6.476, 23.32], [2.462, 9.975, 23.334], [9.18, 9.974, 21.937], [7.143, 0.952, 19.464], [1.547, 2.354, 15.074], [6.455, 2.974, 21.731], [3.327, 3.206, 19.801], [5.002, 9.849, 18.168], [9.708, 4.704, 20.164], [7.703, 2.972, 23.32], [3.611, 8.225, 23.75], [5.042, 4.728, 22.214], [8.158, 7.383, 15.115], [8.297, 9.969, 19.967], [1.208, 2.969, 21.752], [3.926, 2.976, 21.935], [0.431, 8.253, 18.255], [2.815, 1.136, 14.071], [9.523, 5.687, 15.516], [5.041, 8.229, 22.212], [5.043, 1.228, 22.214], [1.541, 9.996, 18.047], [1.167, 8.227, 23.711], [8.85, 4.722, 23.752], [9.215, 9.865, 18.081], [10.296, 8.226, 22.236], [4.582, 4.716, 20.228], [2.102, 7.492, 18.786], [4.848, 10.389, 14.305], [1.167, 1.227, 23.711], [8.853, 1.222, 23.752], [1.216, 4.889, 16.512], [9.181, 6.475, 21.941], [3.61, 4.727, 23.749], [7.401, 8.182, 19.265], [9.875, 6.428, 18.303], [0.182, 2.984, 10.18], [6.844, 2.606, 12.729], [0.299, 1.239, 18.295], [3.008, 6.736, 12.216], [2.915, 3.317, 16.474], [2.088, 4.898, 19.652], [7.281, 4.909, 11.738], [9.363, 3.86, 13.438], [6.314, 1.459, 14.85], [4.031, 7.922, 13.512], [6.486, 3.832, 15.434], [4.27, 4.94, 15.828], [5.096, 4.704, 13.186], [8.998, 6.253, 11.627], [8.134, 3.024, 19.593], [0.679, 7.634, 16.258], [0.753, 8.629, 14.077], [3.881, 1.206, 16.779], [9.924, 3.11, 15.438]]}, "structure_after_r2SCAN": {"cell_angstrom": [10.5, 10.5, 29.0], "elements": "Si Si Si O O Si O Si O O O O O Si O Si O Si O O O Si O O Si O O O O O Si Si Si O Si Si O Si O O O O Si O Si O O O O O Si Si O O O Si Si O O O Si O O Si O O O O O O O O Hf O O O Hf O O O O O O O O O O O Hf Hf O O O O Hf O Hf Hf Hf Hf Hf O O O O Hf O Hf O Hf Hf O O O O Hf O O Hf O Hf Hf Hf O O Hf Hf O Hf Hf O O O O Hf O O O O O O O O O O O O Lu Lu Lu O O O Yb O O O O Yb Lu O Yb O Yb", "tags": "10000010011110101010001000001111110011000001101000111111111011110110100012221221221222211111122111212121121212221121112221122111221221211122122111111111111111111111", "positions_angstrom": [[6.054, 4.106, 11.922], [4.351, 6.326, 8.83], [2.448, 8.462, 7.981], [2.838, 4.144, 6.141], [7.627, 9.33, 5.283], [5.653, 1.527, 7.73], [5.256, 0.602, 9.013], [7.677, 0.293, 5.977], [6.146, 0.677, 6.411], [4.48, 2.798, 14.596], [2.43, 10.082, 15.178], [3.903, 6.456, 10.391], [7.261, 0.588, 16.42], [7.079, 5.138, 6.083], [9.092, 9.318, 15.482], [1.261, 4.443, 6.39], [2.436, 4.147, 10.432], [0.442, 7.311, 6.331], [3.329, 10.088, 10.882], [1.574, 8.473, 6.597], [0.241, 3.421, 5.589], [9.214, 2.897, 5.906], [9.426, 7.59, 13.443], [8.537, 1.519, 5.247], [8.112, 7.9, 5.913], [5.745, 7.101, 8.671], [7.882, 7.853, 7.534], [10.353, 6.924, 7.782], [1.551, 6.542, 14.052], [0.788, 0.365, 10.584], [0.137, 7.308, 9.37], [1.805, 9.942, 11.458], [8.831, 10.631, 16.407], [0.413, 5.75, 10.14], [7.291, 6.694, 8.523], [4.309, 4.074, 6.819], [9.958, 1.276, 16.213], [8.546, 2.762, 12.923], [3.362, 9.729, 8.329], [4.557, 2.524, 7.131], [8.149, 4.062, 5.522], [8.451, 0.153, 7.395], [8.473, 1.536, 8.264], [1.465, 8.275, 9.26], [3.748, 0.299, 9.47], [7.405, 5.312, 7.675], [9.84, 7.978, 10.559], [3.285, 7.091, 7.895], [7.002, 2.208, 8.333], [9.685, 7.836, 5.479], [5.128, 8.858, 14.426], [0.762, 6.252, 15.444], [8.076, 6.45, 9.835], [8.445, 2.07, 14.406], [3.13, 2.262, 12.262], [10.178, 1.552, 10.646], [3.445, 2.921, 10.813], [8.993, 1.115, 9.689], [9.876, 3.397, 17.772], [4.376, 4.826, 8.254], [5.096, 4.349, 14.576], [4.736, 8.616, 16.051], [4.999, 3.47, 10.863], [1.02, 4.3, 9.618], [0.984, 4.418, 8.01], [3.16, 1.818, 9.639], [1.679, 8.4, 12.004], [9.368, 2.627, 7.504], [9.408, 1.698, 12.063], [7.318, 6.586, 5.348], [1.026, 5.926, 5.753], [5.529, 4.662, 5.894], [3.425, 10.032, 16.863], [4.105, 6.672, 21.741], [6.592, 1.426, 23.5], [4.105, 10.171, 21.743], [8.703, 6.662, 19.624], [6.634, 6.672, 21.544], [1.387, 6.668, 21.565], [7.482, 5.302, 18.913], [6.591, 4.923, 23.498], [3.793, 1.418, 23.561], [4.698, 1.723, 19.838], [9.032, 8.42, 23.564], [1.347, 4.918, 23.521], [6.592, 8.428, 23.494], [9.362, 3.165, 21.749], [6.976, 3.116, 17.713], [5.901, 8.152, 17.946], [5.697, 1.541, 18.124], [4.991, 8.153, 19.879], [4.854, 6.435, 17.984], [1.97, 2.931, 18.264], [6.634, 10.179, 21.54], [2.644, 6.669, 23.144], [9.914, 1.318, 19.918], [6.17, 4.959, 17.252], [3.685, 6.655, 19.6], [10.479, 1.417, 22.044], [0.646, 4.821, 18.374], [7.885, 10.17, 23.128], [10.068, 8.494, 19.936], [1.389, 10.17, 21.563], [7.08, 6.864, 16.69], [4.568, 3.57, 17.911], [2.644, 3.168, 23.144], [6.678, 8.358, 14.306], [10.476, 4.917, 22.046], [1.576, 0.142, 12.942], [7.885, 6.67, 23.131], [2.644, 10.169, 23.145], [9.361, 10.168, 21.747], [7.362, 1.162, 19.291], [1.668, 2.516, 14.98], [6.636, 3.168, 21.541], [3.521, 3.397, 19.632], [5.201, 10.04, 18.062], [9.894, 4.89, 20.004], [7.884, 3.166, 23.13], [3.792, 8.419, 23.56], [5.223, 4.922, 22.025], [8.302, 7.542, 15.029], [8.5, 10.17, 19.78], [1.389, 3.163, 21.562], [4.107, 3.17, 21.745], [0.624, 8.438, 18.102], [2.882, 1.265, 13.969], [9.7, 5.745, 15.419], [5.222, 8.423, 22.022], [5.224, 1.421, 22.024], [1.685, 10.194, 17.898], [1.348, 8.42, 23.521], [9.031, 4.916, 23.562], [9.379, 10.064, 17.908], [10.478, 8.419, 22.046], [4.767, 4.911, 20.056], [2.324, 7.708, 18.575], [4.999, 10.527, 14.183], [1.348, 1.421, 23.521], [9.034, 1.416, 23.563], [1.412, 5.06, 16.425], [9.362, 6.669, 21.752], [3.791, 4.921, 23.559], [7.604, 8.372, 19.116], [10.087, 6.604, 18.164], [0.184, 3.026, 10.184], [6.861, 2.768, 12.647], [0.456, 1.428, 18.084], [3.108, 6.815, 12.228], [3.049, 3.458, 16.356], [2.289, 5.094, 19.485], [7.252, 5.085, 11.749], [9.442, 4.066, 13.214], [6.376, 1.636, 14.701], [4.179, 8.044, 13.442], [6.558, 4.176, 15.288], [4.274, 5.125, 15.708], [5.024, 4.855, 13.047], [9.063, 6.28, 11.595], [8.324, 3.221, 19.371], [0.777, 7.779, 16.12], [0.857, 8.763, 14.0], [4.062, 1.374, 16.684], [10.047, 3.334, 15.256]]}, "run_times": ["melt and quench of 2 cells with the learned potential PET-MAD, 64 runs (164 atoms): 2,031 to 5,452 s each on 4 vCPUs (AMD EPYC, Intel Xeon).", "r²SCAN relaxation in VASP, 128 runs (164 atoms): 2,058 to 8,592 s each on 16 vCPUs (AMD EPYC, Intel Xeon).", "HSE06 single point in VASP, 4 runs (164 atoms): 1,301 to 2,022 s each on 16 vCPUs (AMD EPYC, Intel Xeon)."]}